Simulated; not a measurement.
{"formula": "Sr2AuGaP", "space_group": "P2_1/m", "property": "relaxed structure and formation energy", "method": {"name": "r²SCAN+rVV10", "program": "dft"}, "notes": ["A learned potential took the relaxation's first steps, and DFT finished it. No distortion of lower symmetry was looked for, except any that an order of spins or orbitals brings, so the crystal may be unstable against one.", "The values with spin–orbit coupling rest on a further run, with no atom moved. All the others leave it out.", "The hull is built from a list of measured and predicted phases of these elements, in the same method. Most of those were relaxed by a learned potential and then loosely by DFT, which in a few left the potential's cell as it was.", "In our tests the cohesive energies of 22 transition metals missed by 0.4 eV per atom on average, and a compound carries its elements' errors in proportion.", "The states at the Fermi level are averaged over about 0.1 eV.", "A label such as Sr1 counts that element's sites, in the structure's order.", "Our list of phases has no other structure of this formula, so none was compared."], "structure": {"cell": {"a": 6.375, "b": 4.7, "c": 8.999, "beta": 97.86}, "sites": [["Sr", "2e", 0.1533, 0.25, 0.3497], ["Sr", "2e", 0.2482, 0.25, 0.9209], ["Au", "2e", 0.6762, 0.25, 0.379], ["Ga", "2e", 0.4781, 0.25, 0.6343], ["P", "2e", 0.7452, 0.25, 0.8551]], "relaxed_in": "r²SCAN+rVV10", "before_relaxation": {"source": "a calculated one from the Alexandria database", "space_group": "P2_1/m", "cell": {"a": 6.38, "b": 4.802, "c": 9.16, "beta": 97.77}, "sites": [["Sr", "2e", 0.158, 0.25, 0.3478], ["Sr", "2e", 0.2458, 0.25, 0.9255], ["Au", "2e", 0.6781, 0.25, 0.3842], ["Ga", "2e", 0.4704, 0.25, 0.6387], ["P", "2e", 0.7451, 0.25, 0.8575]]}}, "values": {"formation_energy_eV_per_atom": -0.876, "energy_above_hull_meV_per_atom": 87, "cohesive_energy_eV_per_atom": 3.73, "band_gap_eV": 0.0, "states_at_fermi_level_per_eV_per_atom": 0.34, "unenhanced_sommerfeld_coefficient_mJ_per_K2_per_mol_of_atoms": 0.8, "density_g_per_cm3": 5.88, "volume_Å3_per_atom": 26.71, "magnetic_order": "none", "formation_energy_with_spin_orbit_eV_per_atom": -0.884, "band_gap_with_spin_orbit_eV": 0.0, "states_at_fermi_level_with_spin_orbit_per_eV_per_atom": 0.3, "dimensions_of_bonding": 3, "is_polar": false, "nearest_neighbours_Å": {"Ga–P": 2.43, "Au–Ga": 2.54, "Sr–Ga": 3.07, "Sr–P": 3.09}, "neighbours": {"Sr1": "3 Ga (1 at 3.07 and 2 at 3.31 Å), 4 Au (1 at 3.09, 1 at 3.31 and 2 at 3.46 Å) and 2 P at 3.11 Å", "Sr2": "4 P (2 at 3.09, 1 at 3.18 and 1 at 3.30 Å) and 1 Ga at 3.14 Å [SrP₄, with angles of 93, 99, 101 and 159°]", "Au": "3 Ga (2 at 2.54 and 1 at 2.77 Å) and 4 Sr (1 at 3.09, 1 at 3.31 and 2 at 3.46 Å)", "Ga": "1 P at 2.43 Å, 3 Au (2 at 2.54 and 1 at 2.77 Å) and 4 Sr (1 at 3.07, 1 at 3.14 and 2 at 3.31 Å)", "P": "1 Ga at 2.43 Å and 6 Sr at 3.09 to 3.30 Å"}, "shortest_distances_of_other_pairs_Å": {"Ga–Ga": 3.41, "Sr–Sr": 3.99}, "lowest_mixture_of_other_formulas": [{"formula": "Sr8AuP5", "space_group": "I-4", "share_of_atoms": 0.516, "formation_energy_eV_per_atom": -1.241, "structure_is_from": "Alexandria"}, {"formula": "SrAu2Ga2", "space_group": "P4/nmm", "share_of_atoms": 0.289, "formation_energy_eV_per_atom": -0.629, "structure_is_from": "the Materials Project"}, {"formula": "Sr2Au3Ga5", "space_group": "Ibam", "share_of_atoms": 0.158, "formation_energy_eV_per_atom": -0.61, "structure_is_from": "Alexandria"}, {"formula": "Sr3GaP3", "space_group": "Cmce", "share_of_atoms": 0.037, "formation_energy_eV_per_atom": -1.195}], "energy_above_that_mixture_meV_per_atom": 87}, "notes_on_the_results": {"notes": ["Through its 2 P, Sr1 shares an edge with 1 Sr, and corners with 8 Sr (Sr–P–Sr 80 to 167°). Through its 4 P, Sr2 shares edges with 5 Sr, and corners with 10 Sr (Sr–P–Sr 80 to 167°). That count leaves out Au and Ga.", "The formation energy is relative to fcc Sr (ferromagnetic in r²SCAN+rVV10, unlike the real metal; the moments lower that metal by about 8 meV per Sr atom), fcc Au, α-Ga and black P (measured enthalpies usually start from red P or else from white P, which lies higher).", "No moments survive from a start with parallel spins."], "on_the_method": {"known_error": "On compounds with a large volume per atom in our tests, it missed measured formation enthalpies by 0.06 eV per atom and volumes by 1.7% on average. Its competing phases and elements may have used any of our builds. Put on one zero, their energies agreed within 0.13 meV per atom in nine of ten, but about one magnetic run in fifty ended in another state."}}, "run_times": {"relaxation_and_ground_state": ["The learned potential PET-MAD, first guess at the structure, which DFT may not use (10 atoms): 14 s on 4 vCPUs (AMD EPYC).", "r²SCAN+rVV10 single point, 2 runs (10 atoms): 23 s (36 k-points, spin-polarised) and 23 s (120 k-points, light settings) on 4 vCPUs (Intel Xeon).", "r²SCAN+rVV10 single point, 2 runs (10 atoms): 6 s (120 k-points, spin-polarised, light settings) and 13 s (336 k-points) on 16 vCPUs.", "r²SCAN+rVV10 relaxation, 2 runs (10 atoms): 13 s (150 k-points, 6 steps) and 19 s (336 k-points, 5 steps) on 16 vCPUs (AMD EPYC).", "r²SCAN+rVV10 single point with band energies (10 atoms, 168 k-points, bands at 260 k-points): 29 s on 16 vCPUs (Intel Xeon).", "r²SCAN+rVV10 single point with density of states (10 atoms, 80 k-points, 640-point k-mesh for the density of states): 8 s on 16 vCPUs (AMD EPYC).", "r²SCAN+rVV10+SOC single point with density of states (10 atoms, 80 k-points, 640-point k-mesh for the density of states): 31 s on 16 vCPUs (AMD EPYC).", "Together these used 36 vCPU-minutes."]}}